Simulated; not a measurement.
{"formula": "Y2Si2O7", "space_group": "Pnma", "property": "elastic stiffness", "method": {"name": "r²SCAN, from the stresses under strains of about 1% with the atoms relaxed, at 0 K", "program": "dft", "known_error": "In our tests of r²SCAN on semiconductors and insulators without moments, the bulk modulus was typically 6% from the measured one (167 crystals), and the shear modulus 4%, mostly too high (57)."}, "notes": ["The constants are the independent ones, in Voigt's notation, with x along a and y in the plane of a and b.", "The first three moduli are a polycrystal's, as Hill's means of Reuss's and Voigt's bounds, and they give the sound speeds and the Debye temperature. The hydrostatic bulk modulus is a single crystal's, in the limit of zero pressure. The minimum conductivity is Cahill's estimate of what vibrations alone would carry in the same solid fully disordered, at high temperature, and isn't the crystal's.", "An elastically stable crystal can still have unstable vibrations.", "The remaining notes are on the crystal's structure and ground state.", "The gap in r²SCAN is typically 20 to 30% too narrow, by our tests."], "caution": "The crystal's structure or ground state is in some doubt; see the notes after the results.", "structure": {"cell": {"a": 13.68, "b": 8.154, "c": 5.032}, "sites": [["Y", "8d", 0.1255, 0.0096, 0.1605], ["Si", "4c", 0.1812, 0.25, 0.6222], ["Si", "4c", 0.4595, 0.25, 0.1246], ["O", "4c", 0.0797, 0.25, 0.4391], ["O", "4c", 0.1552, 0.25, 0.9336], ["O", "4c", 0.3995, 0.25, 0.8482], ["O", "8d", 0.0476, 0.5812, 0.7913], ["O", "8d", 0.2328, 0.0858, 0.5115]], "relaxed_in": "r²SCAN", "starting_structure": "a calculated one from the Materials Project"}, "values": {"bulk_modulus_GPa": 120, "shear_modulus_GPa": 66.8, "young_modulus_GPa": 169, "poisson_ratio": 0.27, "elastically_stable": true, "elastic_constants_GPa": {"C11": 182, "C12": 76.9, "C13": 70.1, "C22": 214, "C23": 113, "C33": 178, "C44": 105, "C55": 67.6, "C66": 72.4}, "density_g_per_cm3": 4.09, "hydrostatic_bulk_modulus_GPa": 119, "bulk_modulus_bounds_GPa": [119, 121], "shear_modulus_bounds_GPa": [63.6, 70.0], "universal_anisotropy_index": 0.52, "bulk_over_shear_modulus": 1.8, "young_moduli_along_x_y_z_GPa": [147, 136, 113], "linear_compressibilities_along_x_y_z_per_TPa": [3.56, 1.75, 3.11], "longitudinal_sound_speed_km_per_s": 7.15, "transverse_sound_speed_km_per_s": 4.04, "mean_sound_speed_km_per_s": 4.49, "debye_temperature_K": 572, "minimum_lattice_thermal_conductivity_W_per_m_K": 1.6}, "measured": ["Measured on Y2Si2O7 (C2/m): Poisson's ratio 0.32.", "Measured on Y2Si2O7 (C2/m): Young's modulus 170 GPa.", "Measured on Y2Si2O7 (beta (type C), C2/m): Young's modulus 188 GPa (ceramic, 300 K, nanoindentation).", "Measured on Y2Si2O7 (γ, P21/c): bulk modulus 112 GPa (ceramic).", "Measured on Y2Si2O7 (phase not stated): density 4.06 g/cm³.", "Measured on Y2Si2O7 (keiviite, monoclinic, thortveitite group, C2/m): density 4.05 g/cm³.", "Measured on Y2Si2O7 (C2/m): shear modulus 65 GPa."], "ground_state": {"method": "r²SCAN", "program": "dft", "energy_above_hull_meV_per_atom": 5, "magnetic_order": "none"}, "notes_on_the_results": {"notes": ["The remaining notes are on the crystal's structure and ground state.", "The crystal lies 5 meV per atom above another structure of this formula, a measured one (COD 2013549) in space group C2/m."]}, "run_times": {"this_property": ["r²SCAN relaxation in a fixed cell for the elastic constants, 7 runs (44 atoms, 36 k-points): from 14 s (2 steps) to 38 s (6 steps) on 16 vCPUs (AMD EPYC), summing to 3.5 min."]}}